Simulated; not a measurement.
{"material": "amorphous Y₂₈Zr₂₇Hf₂₄Al₂₁ oxide", "family": "amorphous high-κ oxides", "design": {"base": "Zr", "second": "Al", "second_percent": 21, "third": "Y", "third_percent": 28, "fourth": "Hf", "fourth_percent": 24, "nitrogen": 0}, "nominal_atomic_percent": {"Al": 7.62, "Hf": 8.71, "O": 63.7, "Y": 10.16, "Zr": 9.8}, "method": "One cell of this glass, which learned potentials quenched from the melt and DFT then relaxed. One cell's values scatter about the glass's. Springs kept the hot anions from pairing. So fast a quench leaves more disorder than a real glass has, and the composition may really crystallise or unmix. VASP then calculated the cells in r²SCAN+rVV10 at one k-point, without spin. A cell counts as relaxed if no force is over 0.15 eV/Å. A learned potential proposes how the ions follow a strain or a field, and directions in which it slides are pinned. That can leave one cell's modulus a fifth too high. The moduli are Voigt's averages, an upper bound. Neighbours are counted within 1.32 times the cation's usual distance to its three nearest anions, and their means are over the cations. The mean bond length averages each kind of bond's median. The formation energy is from the elements' crystals and molecules, whose runs had their own cutoff and k-meshes, with no correction. The electrons' responses are plain r²SCAN's. The spectrum is of independent electrons on a finer mesh, with the empty bands raised by HSE06's shift. Tauc's line is fitted where α is 30,000 to 200,000 per cm, and no gap is given where it ends well below the cells' lowest transitions. The index is at 633 nm, from ε∞ in a finite field, with that spectrum's dispersion.", "check_against_measurements": {"summary": "Against measurements on dense films and bulk glasses of oxides and oxynitrides, this method's mean error, and its root-mean-square error in a change, were: density 1% low and 5% (45 cases); Young's modulus 18% low and 21% (29 cases); index 1% high and 3% (34 cases); dielectric constant κ 3% low and 37% (76 cases); Tauc gap 13% low and 23% (31 cases, and 1 with no value). Over amorphous materials of all sorts, they were 1% high and 2% for 50 bond lengths, and 1% high and 13% for 53 coordination numbers. No formation energy or thermal conductivity was compared.", "properties": {"density": {"bar": "met", "least_change_taken_as_resolved": "12%"}, "Young's modulus": {"bar": "missed, with an error in a change of 21% (23% among films), against a bar of 11% and 64% for predicting no change", "least_change_taken_as_resolved": "26%"}, "refractive index": {"bar": "missed, with an error in a change of 4.1% among films, against a bar of 3.5% and 19% for predicting no change", "least_change_taken_as_resolved": "7%"}, "dielectric constant κ": {"bar": "missed, with an error in a change of 37% (45% among films), against a bar of 15% and 90% for predicting no change", "least_change_taken_as_resolved": "57%"}, "Tauc gap": {"bar": "missed, with an error in a change of 23%, against a bar of 9% and 39% for predicting no change", "least_change_taken_as_resolved": "26%"}, "mean bond length": {"bar": "missed, with an error in a change of 2.7% among films, against a bar of 2% and 22% for predicting no change", "least_change_taken_as_resolved": "4%"}, "mean coordination number": {"bar": "missed, with an error in a change of 13% (15% among films), against a bar of 10% and 69% for predicting no change", "least_change_taken_as_resolved": "17%"}}}, "atoms_in_the_cell": {"Al": 7, "Hf": 9, "O": 65, "Y": 11, "Zr": 10}, "density_g_per_cm3": 6.016, "youngs_modulus_gpa": 118.739, "mean_coordination": 6.081, "mean_bond_length_angstrom": 2.133, "formation_energy_ev_per_atom": -3.674, "bulk_modulus_gpa": 81.645, "shear_modulus_gpa": 47.208, "failures": [], "structure_from_the_learned_potential": {"cubic_cell_side_angstrom": 10.939, "positions_angstrom": {"Al": [[2.222, 2.316, 9.719], [10.613, 3.285, 9.283], [1.027, 5.412, 10.079], [4.298, 7.771, 6.161], [8.248, 1.634, 9.431], [0.696, 1.142, 0.899], [5.9, 4.013, 2.91]], "Hf": [[8.49, 6.068, 2.637], [5.825, 6.132, 0.674], [1.266, 9.629, 5.54], [6.251, 2.705, 6.681], [1.136, 6.24, 5.589], [9.483, 4.192, 5.915], [0.532, 5.042, 2.599], [3.391, 1.112, 6.737], [2.771, 7.691, 10.602]], "O": [[9.541, 4.288, 2.095], [7.333, 7.731, 6.704], [4.148, 4.209, 3.216], [9.018, 3.007, 10.345], [7.561, 1.033, 0.038], [5.691, 4.04, 0.995], [7.15, 2.689, 2.815], [6.407, 5.717, 2.727], [3.089, 10.287, 6.03], [4.955, 10.794, 10.735], [1.503, 0.544, 2.534], [0.371, 1.769, 10.016], [2.177, 2.123, 5.361], [1.387, 4.792, 0.762], [0.186, 8.046, 6.1], [5.906, 5.623, 9.565], [0.641, 0.071, 7.118], [2.806, 0.972, 8.699], [10.32, 6.823, 2.253], [8.404, 5.051, 4.429], [2.588, 4.998, 6.225], [10.869, 0.022, 4.725], [1.635, 3.347, 2.954], [4.657, 1.697, 1.878], [2.446, 9.375, 9.46], [3.856, 6.381, 1.014], [9.718, 3.107, 7.765], [10.21, 5.877, 6.798], [4.799, 1.716, 5.25], [2.339, 1.768, 0.487], [6.494, 10.131, 4.789], [7.137, 10.452, 2.22], [5.773, 3.997, 4.986], [8.959, 8.857, 0.494], [2.451, 8.753, 1.341], [6.264, 8.138, 1.218], [3.781, 3.311, 9.996], [10.012, 2.377, 5.122], [10.195, 8.479, 8.873], [5.108, 7.563, 4.57], [4.989, 6.352, 7.062], [10.239, 5.152, 9.727], [2.649, 7.722, 5.676], [0.071, 4.772, 4.635], [5.211, 0.599, 7.71], [10.284, 1.695, 1.982], [7.626, 1.358, 6.237], [4.246, 3.173, 7.119], [4.982, 8.886, 7.332], [0.349, 10.451, 0.405], [9.036, 9.782, 6.481], [9.18, 0.491, 8.555], [6.849, 2.61, 8.819], [1.401, 3.825, 9.077], [6.77, 9.387, 9.177], [8.229, 6.848, 8.858], [7.502, 4.428, 6.894], [4.63, 8.004, 9.798], [2.34, 6.247, 9.247], [0.649, 7.251, 10.861], [4.516, 9.792, 2.979], [1.406, 8.95, 3.693], [1.826, 6.202, 3.614], [7.946, 7.617, 3.801], [8.019, 6.055, 0.539]], "Y": [[3.238, 3.7, 1.335], [3.748, 4.893, 8.346], [5.465, 2.071, 10.702], [6.668, 6.045, 5.303], [8.0, 4.649, 9.075], [3.357, 10.856, 1.514], [3.233, 7.84, 3.23], [0.255, 8.913, 1.881], [5.897, 0.896, 3.522], [6.886, 10.186, 6.858], [0.34, 10.431, 9.188]], "Zr": [[9.376, 7.853, 7.169], [8.667, 2.612, 1.475], [0.682, 1.766, 3.9], [6.199, 7.449, 8.493], [6.418, 8.826, 3.329], [3.582, 3.64, 5.044], [9.573, 7.211, 10.445], [4.305, 10.043, 8.981], [7.165, 9.785, 0.314], [9.756, 0.765, 6.472]]}}, "structure_relaxed_by_dft": {"cubic_cell_side_angstrom": 10.926, "positions_angstrom": {"Al": [[2.226, 2.31, 9.713], [10.603, 3.28, 9.252], [1.023, 5.411, 10.074], [4.234, 7.784, 6.195], [8.234, 1.624, 9.42], [0.668, 1.138, 0.869], [5.896, 4.026, 2.926]], "Hf": [[8.49, 6.101, 2.646], [5.833, 6.133, 0.682], [1.304, 9.556, 5.576], [6.236, 2.682, 6.679], [1.1, 6.205, 5.612], [9.46, 4.165, 5.89], [0.535, 5.061, 2.607], [3.37, 1.1, 6.722], [2.756, 7.694, 10.563]], "O": [[9.54, 4.324, 2.104], [7.325, 7.721, 6.685], [4.143, 4.279, 3.205], [9.007, 3.004, 10.316], [7.549, 1.037, 0.044], [5.708, 4.045, 0.999], [7.154, 2.71, 2.809], [6.405, 5.731, 2.736], [3.142, 10.23, 6.072], [4.945, 10.783, 10.741], [1.439, 0.491, 2.5], [0.365, 1.758, 9.992], [2.154, 2.087, 5.346], [1.383, 4.782, 0.773], [0.029, 7.994, 5.808], [5.904, 5.62, 9.568], [0.676, 0.049, 7.114], [2.836, 0.976, 8.701], [10.326, 6.873, 2.279], [8.385, 5.066, 4.428], [2.601, 4.958, 6.188], [10.889, 10.913, 4.723], [1.655, 3.349, 2.976], [4.64, 1.719, 1.895], [2.433, 9.364, 9.43], [3.853, 6.418, 1.057], [9.741, 3.062, 7.714], [10.23, 5.824, 6.812], [4.767, 1.696, 5.23], [2.321, 1.763, 0.494], [6.468, 10.139, 4.804], [7.153, 10.443, 2.242], [5.778, 3.956, 4.949], [8.918, 8.866, 0.439], [2.415, 8.761, 1.307], [6.263, 8.125, 1.238], [3.778, 3.313, 9.997], [9.976, 2.348, 5.075], [10.245, 8.423, 8.793], [5.026, 7.563, 4.596], [4.977, 6.356, 7.065], [10.226, 5.128, 9.7], [2.526, 7.699, 5.965], [0.061, 4.727, 4.618], [5.22, 0.616, 7.695], [10.273, 1.727, 1.957], [7.624, 1.358, 6.217], [4.242, 3.148, 7.097], [4.998, 8.875, 7.34], [0.31, 10.421, 0.404], [9.033, 9.774, 6.485], [9.159, 0.479, 8.538], [6.841, 2.602, 8.804], [1.406, 3.813, 9.066], [6.743, 9.394, 9.172], [8.222, 6.851, 8.847], [7.491, 4.41, 6.879], [4.632, 8.003, 9.809], [2.359, 6.218, 9.241], [0.658, 7.192, 10.815], [4.528, 9.756, 2.942], [1.627, 9.001, 3.721], [1.797, 6.249, 3.646], [7.921, 7.618, 3.835], [8.015, 6.074, 0.546]], "Y": [[3.242, 3.699, 1.339], [3.742, 4.876, 8.312], [5.46, 2.072, 10.689], [6.626, 6.042, 5.3], [7.983, 4.656, 9.058], [3.348, 10.847, 1.53], [3.3, 7.746, 3.085], [0.289, 9.026, 2.03], [5.927, 0.917, 3.526], [6.889, 10.177, 6.869], [0.314, 10.389, 9.183]], "Zr": [[9.369, 7.827, 7.099], [8.657, 2.655, 1.461], [0.671, 1.747, 3.884], [6.192, 7.445, 8.489], [6.398, 8.833, 3.35], [3.564, 3.612, 5.006], [9.58, 7.224, 10.423], [4.305, 10.049, 8.965], [7.132, 9.789, 0.319], [9.759, 0.761, 6.458]]}}, "run_times": ["melt and quench on the learned potential PET-MAD-S 1.6 (with VASP's single points, to correct its pressure), 6 runs (99 to 102 atoms): 3,304 to 4,461 s each on 4 vCPUs (Intel Xeon).", "r²SCAN+rVV10 relaxation in VASP, 6 runs (99 to 102 atoms): 214 to 658 s each on 16 vCPUs (AMD EPYC, Intel Xeon).", "r²SCAN response to a field in VASP, 4 runs (99 to 102 atoms): 805 to 1,023 s each on 16 vCPUs (AMD EPYC, Intel Xeon).", "r²SCAN+rVV10 force constants in VASP, 4 runs (99 to 102 atoms): 371 to 603 s each on 16 vCPUs (AMD EPYC).", "r²SCAN+rVV10 elastic constants in VASP, 6 runs (99 to 102 atoms): 714 to 2,378 s each on 16 vCPUs (AMD EPYC, Intel Xeon).", "HSE06 levels in VASP, 4 runs (99 to 102 atoms): 168 to 339 s each on 16 vCPUs (AMD EPYC, Intel Xeon).", "r²SCAN optical spectrum in VASP, 4 runs (99 to 102 atoms): 502 to 825 s each on 16 vCPUs (AMD EPYC)."]}